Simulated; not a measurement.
{"formula": "CaLaBiFeO6", "space_group": "Pc", "property": "relaxed structure and formation energy", "method": {"name": "r²SCAN+U (U = 2.5 eV on Fe)", "program": "dft", "known_error": "On oxides and halides with a U in our tests, it missed measured formation enthalpies by 0.03 eV per atom and volumes by 1% on average. Its competing phases and elements may have used any of our builds. Put on one zero, their energies agreed within 0.13 meV per atom in nine of ten, but about one magnetic run in fifty ended in another state."}, "notes": ["A learned potential took the relaxation's first steps, and DFT finished it. No distortion of lower symmetry was looked for, except any that an order of spins or orbitals brings, so the crystal may be unstable against one.", "The values with spin–orbit coupling rest on a further run, with no atom moved and the spins started along c. All the others leave it out. In our tests on four compounds of Pb, formation energies lay 0.12 eV per atom below measured enthalpies on average without the coupling, and 0.03 below with it.", "The hull is built from a list of measured and predicted phases of these elements, in the same method. Most of those were relaxed by a learned potential and then loosely by DFT, which in a few left the potential's cell as it was.", "The energies of the metals with a U, and of O₂, F₂ and Cl₂, each have a shift that is fitted to measured formation enthalpies.", "The states at the Fermi level are averaged over about 0.1 eV.", "A label such as O1 counts that element's sites, in the structure's order.", "r²SCAN+U can choose the wrong magnetic order, or give one to a crystal that really has none."], "caution": "Some of these results are doubtful; see the notes after them.", "structure": {"cell": {"a": 5.639, "b": 5.856, "c": 9.847, "beta": 124.48}, "sites": [["Ca", "2a", 0, 0.1933, 0], ["La", "2a", 0.4695, 0.3031, 0.501], ["Bi", "2a", 0.732, 0.2469, 0.2497], ["Fe", "2a", 0.2333, 0.2488, 0.752], ["O", "2a", -0.0012, 0.4386, 0.8063], ["O", "2a", 0.1057, 0.0339, 0.3119], ["O", "2a", 0.3577, 0.4593, 0.1926], ["O", "2a", 0.4675, 0.0604, 0.6976], ["O", "2a", 0.5825, 0.2893, 0.9878], ["O", "2a", 0.8933, 0.2045, 0.5146]], "relaxed_in": "r²SCAN+U (U = 2.5 eV on Fe)", "before_relaxation": {"source": "a calculated one from the Alexandria database", "space_group": "Pc", "cell": {"a": 5.686, "b": 5.912, "c": 9.945, "beta": 124.4}, "sites": [["Ca", "2a", 0, 0.1944, 0], ["La", "2a", 0.469, 0.3055, 0.5015], ["Bi", "2a", 0.733, 0.2462, 0.2503], ["Fe", "2a", 0.234, 0.2487, 0.7523], ["O", "2a", 0.0018, 0.4387, 0.8084], ["O", "2a", 0.1126, 0.0349, 0.3151], ["O", "2a", 0.3562, 0.4599, 0.1909], ["O", "2a", 0.468, 0.0642, 0.696], ["O", "2a", 0.5852, 0.2937, 0.9879], ["O", "2a", 0.8886, 0.2014, 0.5157]]}}, "values": {"formation_energy_eV_per_atom": -2.391, "energy_above_hull_meV_per_atom": 85, "band_gap_eV": 0.0, "states_at_fermi_level_per_eV_per_atom": 0.07, "unenhanced_sommerfeld_coefficient_mJ_per_K2_per_mol_of_atoms": 0.15, "density_g_per_cm3": 6.69, "volume_Å3_per_atom": 13.4, "magnetic_order": "ferromagnetic", "kind_of_order_is_decided_in_this_method": true, "net_moment_μB_per_formula_unit": 4.06, "formation_energy_with_spin_orbit_eV_per_atom": -2.344, "band_gap_with_spin_orbit_eV": 0.0, "states_at_fermi_level_with_spin_orbit_per_eV_per_atom": 0.07, "dimensions_of_bonding": 3, "is_polar": true, "nearest_neighbours_Å": {"Fe–O": 2.01, "Bi–O": 2.2, "Ca–O": 2.36, "La–O": 2.39}, "neighbours": {"Ca": "8 O at 2.36 to 2.93 Å [1 more O at 3.40 Å]", "La": "8 O at 2.39 to 2.90 Å [1 more O at 3.38 Å]", "Bi": "6 O at 2.20 to 2.24 Å [BiO₆ octahedron, angles 85 to 93°]", "Fe": "6 O at 2.01 to 2.05 Å [FeO₆ octahedron]", "O1 and O3": "1 Fe at 2.02 to 2.05 Å, 1 Bi at 2.23 to 2.24 Å, 1 Ca at 2.38 to 2.40 Å and 2 La at 2.69 to 2.90 Å", "O2": "1 Fe at 2.02 Å, 1 Bi at 2.22 Å, 1 La at 2.42 Å and 2 Ca at 2.61 and 2.93 Å", "O4": "1 Fe at 2.01 Å, 1 Bi at 2.20 Å, 1 La at 2.41 Å and 2 Ca at 2.67 and 2.89 Å", "O5 and O6": "1 Fe at 2.03 to 2.04 Å, 1 Bi at 2.23 to 2.24 Å, 1 Ca at 2.36 to 2.43 Å and 1 La at 2.39 to 2.49 Å"}, "shortest_distances_of_other_pairs_Å": {"Ca–Bi": 3.28, "Ca–Fe": 3.3, "La–Fe": 3.31, "La–Bi": 3.32, "Ca–La": 3.93}, "lowest_mixture_of_other_formulas": [{"formula": "CaBiO3", "space_group": "R3", "share_of_atoms": 0.5, "formation_energy_eV_per_atom": -2.104, "structure_is_from": "OQMD"}, {"formula": "LaFeO3", "space_group": "Pnma", "share_of_atoms": 0.5, "formation_energy_eV_per_atom": -2.848, "structure_is_from": "the Materials Project"}], "energy_above_that_mixture_meV_per_atom": 85}, "notes_on_the_results": {"notes": ["Through its 8 O, Ca shares faces with 1 Bi and 1 Fe, edges with 4 La, 2 Bi and 2 Fe, and corners with 4 Ca, 2 La, 1 Bi and 1 Fe. Through its 8 O, La shares faces with 1 Bi and 1 Fe, edges with 4 Ca, 2 Bi and 2 Fe, and corners with 2 Ca, 4 La, 1 Bi and 1 Fe. Through its 6 O, Bi shares faces with 1 Ca and 1 La, edges with 2 Ca and 2 La, and corners with 1 Ca, 1 La and 6 Fe. Through its 6 O, Fe shares faces with 1 Ca and 1 La, edges with 2 Ca and 2 La, and corners with 1 Ca, 1 La and 6 Bi.", "The formation energy is relative to fcc Ca, double hcp La, rhombohedral Bi, Fe's fitted energy and O₂'s fitted energy.", "Another structure of this formula, one from the Materials Project in space group F-43m, lies 204 meV per atom above the crystal.", "Occupations of the d shells' natural orbitals, out of 1 for each spin, with U = 2.5 eV on Fe: Fe, majority 1.00 × 3, 0.98, 0.97 and minority 0.29, 0.28, 0.10, 0.09 × 2.", "The electrons with a U may settle in several states, and this is the lowest that a search found in this cell.", "It has no gap, as the valence and conduction bands overlap, by at least 0.34 eV.", "With spin–orbit coupling it has no gap, as the valence and conduction bands, of both spins together, overlap by at least 0.35 eV. Without it there is none, as they overlap by at least 0.34 eV. The two overlaps come from different k-points, so a change in them needn't all be the coupling's.", "The crystal comes out as a metal with its U, which suits insulators: a U favours moments, and an order of charges or orbitals that would open a gap can be missed."]}, "run_times": {"relaxation_and_ground_state": ["The learned potential PET-OMat, first guess at the structure, which DFT may not use (20 atoms): 12 s on 4 vCPUs (Intel Xeon).", "r²SCAN+U single point, 6 runs (20 atoms): from 20 s (24 k-points, spin-polarised, light settings) to 46 s (36 k-points, spin-polarised) on 4 vCPUs (AMD EPYC), summing to 3.2 min.", "r²SCAN+U single point, 22 runs (spin-polarised): from 17 s (20 atoms, 100 k-points, light settings) to 3.3 min (40 atoms, 196 k-points) on 16 vCPUs, summing to 20 min.", "r²SCAN+U search for the lowest filling of the orbitals, 2 runs (20 atoms, 12 k-points, spin-polarised, light settings): 25 to 61 s each on 4 vCPUs (AMD EPYC).", "r²SCAN+U relaxation, 3 runs (spin-polarised, 5 steps): from 63 s (20 atoms, 150 k-points) to 4.2 min (40 atoms, 80 k-points) on 16 vCPUs (AMD EPYC), summing to 8.8 min.", "r²SCAN+U single point with band energies, 3 runs (20 atoms, 350 k-points, spin-polarised): from 55 s (bands at 10 k-points) to 2.0 min (bands at 226 k-points) on 16 vCPUs (AMD EPYC), summing to 4.0 min.", "r²SCAN+U single point with density of states (20 atoms, 80 k-points, 640-point k-mesh for the density of states, spin-polarised): 39 s on 16 vCPUs (AMD EPYC).", "r²SCAN+U+SOC single point with density of states (20 atoms, 80 k-points, 640-point k-mesh for the density of states): 11 min on 32 vCPUs (AMD EPYC).", "r²SCAN+U+SOC single point with band energies (20 atoms, 80 k-points, bands at 15 k-points): 4.0 min on 16 vCPUs (AMD EPYC).", "Together these used 16 vCPU-hours."]}}